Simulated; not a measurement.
{"formula": "Rb3CdBr5", "space_group": "I4/mcm", "property": "orbital make-up of the electronic states", "method": {"name": "r²SCAN+rVV10, with Löwdin's projections of the states", "program": "our DFT code", "known_error": "In our tests on 61 crystals, our DFT code and VASP agreed within 0.05 eV on a centre and 1 point on a share nine times in ten, but another choice of orbitals often changes a share by 10 to 60% of itself, and typically moves a centre by 0.1 eV, or by 0.3 for an early metal's d and 0.7 for a metal's p."}, "notes": ["Our DFT code projects the states on free atoms' orbitals, made orthogonal by Löwdin's method, and our own script averages over energy, so counts and shares are approximate.", "A shell's centre is the mean energy of the middle 80% of its filled states, over all its element's atoms, and its marks are the means around their 10% and 90% points. Its count includes its share of the bonds, so a formally empty shell has one too.", "In our tests against measurement (in arXiv:1505.05245 and arXiv:2007.11150), r²SCAN put the d states of Zn and Cd 1.6 to 3.2 eV too high.", "Energies are from the valence-band top, and states are counted down to −17 eV. A shell may have gaps between its marks, so its centre is a mean and needn't be a level. Weight in a distant band can pull a mark far out, and the centre too.", "The shares of the highest filled and the lowest empty state are means over any states that are degenerate with them. Those within 0.3 eV can differ, since a flatter band nearby can outweigh that state.", "These states are calculated without spin–orbit coupling, which would split Br 4p and Rb 4p.", "The remaining notes are on the crystal's structure and ground state.", "The gap of a halide in r²SCAN+rVV10 is typically 25 to 35% too narrow, by our tests."], "caution": "Some of these results are doubtful; see the notes after them.", "structure": {"cell": {"a": 8.978, "c": 15.648}, "sites": [["Rb", "4a", 0, 0, 0.25], ["Rb", "8h", 0.1513, 0.6513, 0], ["Cd", "4b", 0, 0.5, 0.25], ["Br", "4c", 0, 0, 0], ["Br", "16l", 0.1594, 0.6594, 0.3528]], "relaxed_in": "r²SCAN+rVV10", "starting_structure": "a calculated one from the Alexandria database"}, "values": {"filled_shells": {"Rb 4p": {"electrons_per_atom": 6.0, "centre_eV": -9.58, "lower_mark_eV": -9.7, "upper_mark_eV": -9.4}, "Cd 4d": {"electrons_per_atom": 10.0, "centre_eV": -7.61, "lower_mark_eV": -7.7, "upper_mark_eV": -7.4}, "Br 4p": {"electrons_per_atom": 5.7, "centre_eV": -1.43, "lower_mark_eV": -2.8, "upper_mark_eV": -0.2}}, "shares_within_0.3_eV_of_the_valence_band_top_percent": {"Br 4p": 98, "the rest": 2}, "shares_within_0.3_eV_of_the_conduction_band_bottom_percent": {"Br 4p": 18, "the rest": 82}, "shares_of_the_highest_filled_state_percent": {"Br 4p": 99, "the rest": 1}, "shares_of_the_lowest_empty_state_percent": {"Br 4p": 14, "the rest": 86}}, "ground_state": {"method": "r²SCAN+rVV10", "program": "our DFT code", "energy_above_hull_meV_per_atom": 28, "magnetic_order": "none"}, "notes_on_the_results": {"notes": ["The highest energy at which Rb 4p holds most of the states is −9.32 eV, and the next band begins 1.60 eV above that.", "The rest of the states lies in shells that aren't named, such as most elements' outer s, or in no orbital, as between the atoms. At the conduction-band bottom it is so large that the named shells are a poor description. Most metals' empty p shells aren't projected on, so their neighbours' counts and shares take in part of that weight."]}, "run_times": {"this_property": ["Our DFT code, r²SCAN+rVV10 single point with density of states (18 atoms, 4×4×4 k-mesh, 7×7×7 k-mesh for the density of states): 68 s on 16 vCPUs (Intel Xeon)."]}}